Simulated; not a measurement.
{"fragment": "Si2H6", "formula": "Si2H6", "covered_by": "acac*, 3 in the cell, or 1.6 a nm²", "abbreviations": {"acac": "acetylacetonate, C5H7O2"}, "face": "Ir(211)", "about": "Part of a network of reactions for the thermal atomic layer deposition of Ir on itself. The slab was cut from the crystal at rev-vdW-DF2's lattice (a = 3.859 Å), and is 8.5 Å thick, with its lowest 50% of atoms held. It has (111) terraces three atoms wide, between (100) steps. In rev-vdW-DF2's tests of this slab with Cl, CO and an adatom, a finer k-mesh than the energies' moved an energy of adsorption by up to 0.008 eV (0.4%), a wider cell (where the site was the same) by 0.009 eV (0.5%), and more held layers by 0.02 eV (1.2%), where the percentages are of those energies' mean size.", "method": "Plane-wave PAW DFT in our DFT code. rev-vdW-DF2 made the structures and vibrations, from starts that learned potentials proposed, and r²SCAN+rVV10, optB88-vdW and RPBE are single points on those structures. optB88-vdW is close kin to rev-vdW-DF2, so their agreement shows little. RPBE has no dispersion, so it binds large fragments too weakly, to the slab and to each other. A star marks what is adsorbed. Energies are electronic, with no zero-point energy unless they say so. PET-MAD ran with D3 dispersion. The slab is Ir120, with its lowest 60 atoms held, in a cell of 1.82 nm² by 27.5 Å, with a dipole correction. Its k-mesh is 2×2 shifted for structures and 2×2 shifted for energies, which are extrapolated from a Gaussian smearing of 0.2 eV. Each energy had a search for lower electronic states. rev-vdW-DF2's also tested for a magnet, and the other methods have spin only where it found one. In a bond or a structure the slab's atoms are marked (s) and the layer's (l), and z is from the slab's highest atom under the layer alone. Atoms count as bonded within 1.22 times the sum of their covalent radii plus 0.1 Å, and hollows of different stacking aren't told apart. Wavenumbers are with the slab held still, so by the reduced mass the stretch of a bond to one of its atoms is too low, by up to about half where that atom is much the lighter. The layer is held still too, so the stretch of a heavy atom's bond to one of its light atoms can be several times too low. The layer's copies are spectators, and whatever the equation names is added to them. Every structure has that same count, which stay whole on the slab but are arranged anew, and its energy is taken against the layer alone, as its own search arranged it, which needn't be the lowest way. What is added can squeeze the spectators into the rest of a small cell, which can cost more than on a wide face at this coverage. Only a metal atom that is added, bare or in a complex, may bond to spectators, and not if one of its ligands is their like. Any other bond to one counts as another species, and so as another step. Whether such a layer would form, or last at a process's temperature, isn't tested here.", "the_layer_alone_in_rev-vdW-DF2": {"copies_by_their_bonds": {"C to 1 Ir (×2); O to 1 Ir (×2)": 2, "C to 1 Ir (×3); O to 1 Ir (×2)": 1}}, "known_errors": ["Against 9 binding energies of H, O and small molecules on Ru, Rh and Ir, derived from measurements, the mean absolute error was 0.33 eV (29% of the mean size) in rev-vdW-DF2, 0.49 (43%) in r²SCAN+rVV10, 0.33 (29%) in optB88-vdW and 0.29 (25%) in RPBE. In rev-vdW-DF2, all of them were too strong. RPBE's error is mostly that of NH₃ and two alkanes, which it binds too weakly or not at all. In rev-vdW-DF2, 7 differences between them of over 0.2 eV (0.61 on average) were 25% off, and 100% had the right sign. So rev-vdW-DF2 missed our pass mark (0.2 eV and 25%, with differences under 50% off and 85% right in sign). Trends between faces are barely tested. No measured case had a halogen, a precursor or a large ligand, or was on Mo or a compound.", "That check is of clean faces. Among spectators only two values were checked, water's binding among O on Ru and CO's barrier to burning among O on Rh (with 0.44 of a layer, against the measured 0.5), and the mean absolute error was 0.18 eV (20% of the mean size) in rev-vdW-DF2, 0.33 (37%) in r²SCAN+rVV10, 0.18 (21%) in optB88-vdW and 0.27 (30%) in RPBE. These are too few for a pass.", "A lower arrangement may exist. A fragment that is no step's reactant has seldom had such a start.", "Of 161 random states and tops on covered faces, a search twice as long from another seed found one lower by over 0.1 eV for 29 (18%), by 1.12 eV at most, and only a higher one for 25. It found one for 1 of the 2 that had none.", "In 14 random cases with no spin in the narrower cells, VASP's r²SCAN+rVV10 gave the saddles' heights over their two ends within 0.008 eV of this program's on average (1.0% of their mean size), and 0.04 eV at worst."], "search": "The learned potential PET-MAD relaxed 56 starts, and then 32 changes to the lowest. The starts brought the free molecule down onto the layer or into a hole in it, so a lower form may lie behind a barrier. Some were set aside, as it broke up (42 starts). Another learned potential relaxed the lowest again. DFT relaxed 5 of the proposed structures.", "reaction": "Si2H6(g) → Si2H6*", "its_energy_eV": {"covered": {"rev-vdW-DF2": -0.52, "r²SCAN+rVV10": -0.58, "optB88-vdW": -0.66, "RPBE": 0.3, "range": "0.96 eV, 186% of their mean size (0.14 eV without RPBE)", "signs": "differ, but only by RPBE's"}}, "in_rev-vdW-DF2": {"bonded": "it lies clear of the slab", "bonds_to_the_slab_Å": "none, and the nearest contact is 3.11 Å", "own_bonds_Å": {"Si1–H2": 1.5, "Si1–H3": 1.5, "Si1–H4": 1.49, "Si1–Si5": 2.35, "Si5–H6": 1.49, "Si5–H7": 1.5, "Si5–H8": 1.5}, "bader_charge_e": -0.0, "bader_charges_e": {"Si1": 1.94, "H2": -0.67, "H3": -0.66, "H4": -0.63, "Si5": 1.97, "H6": -0.63, "H7": -0.66, "H8": -0.66}, "work_function_eV": {"the_layer_alone": 4.23, "with_it": 4.5}, "wavenumbers_cm-1": "36 49 63 80 103 215 248 410 449 454 599 603 822 896 912 921 928 930 2093 2104 2108 2121 2154 2174", "to_the_nearest_spectators_Å": ["Si1–O(l) 2.96", "Si5–O(l) 3.03", "H8–H(l) 4.23"], "structure_Å": "Si1 0.00 0.00 4.19; H2 -0.24 1.32 4.87; H3 -0.16 -1.04 5.27; H4 -1.09 -0.20 3.20; Si5 2.21 -0.08 3.40; H6 2.37 0.10 1.93; H7 2.85 -1.37 3.80; H8 2.99 1.01 4.08; O(l) 0.16 1.83 1.87; O(l) 0.45 -2.05 1.92; H(l) 4.72 4.44 2.31"}, "notes": ["On the clean face it relaxed to SiH2* + SiH* + 3 H*.", "Some of the clean face's values are from a cell of another width."], "doubts": ["Some of these results are doubtful; see the notes after them."], "notes_on_the_results": {"doubts": ["On PET-MAD 42 of 56 starts of Si2H6* broke up, so it may split where it reaches the slab, as most of those starts put it in a ready hole in the layer. Its state is only the lowest that stayed whole."]}, "run_times": ["a search for a fragment's layers with the learned potential PET-MAD (260 atoms): 10,130 s on 16 vCPUs (AMD EPYC).", "anneals by molecular dynamics, and relaxations with a learned potential, and not DFT (162 atoms): 131 s on one shared H100.", "relaxations with a learned potential, and not DFT, 2 runs (162 to 170 atoms): 2 to 12 s each on one shared H100.", "rev-vdW-DF2 relaxation of a slab in our DFT code, 9 runs (162 to 170 atoms): 835 to 3,174 s each on 16 vCPUs (AMD EPYC, Intel Xeon).", "rev-vdW-DF2 single point on a slab in our DFT code, with a search for lower electronic states, 4 runs (162 to 170 atoms): 196 to 1,807 s each on 16 vCPUs (AMD EPYC, Intel Xeon).", "a search for a fragment's poses with the learned potential PET-MAD (128 atoms): 726 s on 16 vCPUs (Intel Xeon).", "a search for a fragment's poses among spectators with the learned potential PET-MAD (170 atoms): 1,103 s on 16 vCPUs (AMD EPYC).", "r²SCAN+rVV10 single point on a slab in our DFT code, with a search for lower electronic states, 2 runs (162 to 170 atoms): 373 to 1,159 s each on 16 vCPUs (AMD EPYC, Intel Xeon).", "optB88-vdW single point on a slab in our DFT code, with a search for lower electronic states, 2 runs (162 to 170 atoms): 137 to 160 s each on 16 vCPUs (AMD EPYC, Intel Xeon).", "RPBE single point on a slab in our DFT code, with a search for lower electronic states, 2 runs (162 to 170 atoms): 88 to 118 s each on 16 vCPUs (AMD EPYC).", "rev-vdW-DF2 force constants of an adsorbate by finite differences in our DFT code, 2 runs (170 atoms): 949 to 2,948 s each on 16 vCPUs (AMD EPYC, Intel Xeon)."]}